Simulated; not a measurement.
{"formula": "C30H24N10O2", "space_group": "P-1", "property": "electric field gradients and quadrupole couplings", "method": {"name": "r²SCAN+rVV10", "program": "dft", "known_error": "In our tests on 74 crystals, 83 quadrupole couplings of various elements lay typically 10% from the measured ones, and within 25% four times in five, though small ones can be far off."}, "notes": ["The gradients are for atoms at rest. Vzz is the tensor's principal value of largest size. A coupling is the size of eQVzz/h, for the isotope's tabulated quadrupole moment Q (Stone, IAEA, INDC(NDS)-0833, 2021). A site's number counts its element's sites in the structure's order.", "Our tests had no ²H, and no ¹⁴N in a molecule. Where water or a CH₃, NH₃ or NH₄ group turns, a measured coupling is an average, and can be far smaller.", "The remaining notes are on the crystal's structure and ground state.", "In a crystal of molecules, the gap in r²SCAN+rVV10 was typically 35 to 45% narrower than by G₀W₀ in our tests."], "caution": "Some of these results are doubtful; see the notes after them.", "values": {"sites": {"C1": {"Vzz_1e21_V_per_m2": 2.08, "asymmetry": 0.12}, "C2": {"Vzz_1e21_V_per_m2": 3.36, "asymmetry": 0.72}, "C3": {"Vzz_1e21_V_per_m2": -3.2, "asymmetry": 0.17}, "C4": {"Vzz_1e21_V_per_m2": 2.03, "asymmetry": 0.26}, "C5": {"Vzz_1e21_V_per_m2": 3.24, "asymmetry": 0.02}, "C6": {"Vzz_1e21_V_per_m2": 2.16, "asymmetry": 0.73}, "C7": {"Vzz_1e21_V_per_m2": -1.99, "asymmetry": 0.2}, "C8": {"Vzz_1e21_V_per_m2": -1.53, "asymmetry": 0.65}, "C9": {"Vzz_1e21_V_per_m2": 3.83, "asymmetry": 0.07}, "C10": {"Vzz_1e21_V_per_m2": 2.9, "asymmetry": 0.16}, "C11": {"Vzz_1e21_V_per_m2": 2.47, "asymmetry": 0.67}, "C12": {"Vzz_1e21_V_per_m2": 3.02, "asymmetry": 0.63}, "C13": {"Vzz_1e21_V_per_m2": 2.96, "asymmetry": 0.12}, "C14": {"Vzz_1e21_V_per_m2": 3.1, "asymmetry": 0.05}, "C15": {"Vzz_1e21_V_per_m2": 3.81, "asymmetry": 0.06}, "H1": {"Vzz_1e21_V_per_m2": 2.87, "asymmetry": 0.08, "isotope": "2H", "quadrupole_coupling_size_MHz": 0.198, "highest_NQR_line_MHz": 0.153}, "H2": {"Vzz_1e21_V_per_m2": 2.62, "asymmetry": 0.19, "isotope": "2H", "quadrupole_coupling_size_MHz": 0.181, "highest_NQR_line_MHz": 0.144}, "H3": {"Vzz_1e21_V_per_m2": 2.66, "asymmetry": 0.09, "isotope": "2H", "quadrupole_coupling_size_MHz": 0.184, "highest_NQR_line_MHz": 0.142}, "H4": {"Vzz_1e21_V_per_m2": 2.85, "asymmetry": 0.06, "isotope": "2H", "quadrupole_coupling_size_MHz": 0.197, "highest_NQR_line_MHz": 0.151}, "H5": {"Vzz_1e21_V_per_m2": 2.71, "asymmetry": 0.19, "isotope": "2H", "quadrupole_coupling_size_MHz": 0.187, "highest_NQR_line_MHz": 0.149}, "H6": {"Vzz_1e21_V_per_m2": 2.86, "asymmetry": 0.07, "isotope": "2H", "quadrupole_coupling_size_MHz": 0.198, "highest_NQR_line_MHz": 0.152}, "H7": {"Vzz_1e21_V_per_m2": 2.82, "asymmetry": 0.04, "isotope": "2H", "quadrupole_coupling_size_MHz": 0.195, "highest_NQR_line_MHz": 0.148}, "H8": {"Vzz_1e21_V_per_m2": 2.81, "asymmetry": 0.08, "isotope": "2H", "quadrupole_coupling_size_MHz": 0.194, "highest_NQR_line_MHz": 0.149}, "H9": {"Vzz_1e21_V_per_m2": 2.91, "asymmetry": 0.05, "isotope": "2H", "quadrupole_coupling_size_MHz": 0.201, "highest_NQR_line_MHz": 0.153}, "H10": {"Vzz_1e21_V_per_m2": 2.89, "asymmetry": 0.05, "isotope": "2H", "quadrupole_coupling_size_MHz": 0.199, "highest_NQR_line_MHz": 0.152}, "H11": {"Vzz_1e21_V_per_m2": 2.79, "asymmetry": 0.07, "isotope": "2H", "quadrupole_coupling_size_MHz": 0.193, "highest_NQR_line_MHz": 0.148}, "H12": {"Vzz_1e21_V_per_m2": 2.79, "asymmetry": 0.05, "isotope": "2H", "quadrupole_coupling_size_MHz": 0.193, "highest_NQR_line_MHz": 0.147}, "O": {"Vzz_1e21_V_per_m2": 14.8, "asymmetry": 0.73, "isotope": "17O", "quadrupole_coupling_size_MHz": 9.15, "highest_NQR_line_MHz": 2.53}, "N1": {"Vzz_1e21_V_per_m2": 5.27, "asymmetry": 0.91, "Vzz_axis": "at 75° to the line to its nearest atom, an H", "isotope": "14N", "quadrupole_coupling_size_MHz": 2.61, "highest_NQR_line_MHz": 2.54}, "N2": {"Vzz_1e21_V_per_m2": -8.54, "asymmetry": 0.18, "Vzz_axis": "at 57° to its shortest bond (to C)", "isotope": "14N", "quadrupole_coupling_size_MHz": 4.22, "highest_NQR_line_MHz": 3.36}, "N3": {"Vzz_1e21_V_per_m2": -9.08, "asymmetry": 0.68, "Vzz_axis": "at 34° to its shortest bond (to C)", "isotope": "14N", "quadrupole_coupling_size_MHz": 4.49, "highest_NQR_line_MHz": 4.13}, "N4": {"Vzz_1e21_V_per_m2": -7.8, "asymmetry": 0.09, "Vzz_axis": "at 52° to its shortest bond (to C)", "isotope": "14N", "quadrupole_coupling_size_MHz": 3.85, "highest_NQR_line_MHz": 2.97}, "N5": {"Vzz_1e21_V_per_m2": -8.63, "asymmetry": 0.18, "Vzz_axis": "at 58° to its shortest bond (to C)", "isotope": "14N", "quadrupole_coupling_size_MHz": 4.27, "highest_NQR_line_MHz": 3.39}}}, "structure": {"cell": {"a": 7.059, "b": 7.511, "c": 12.942, "alpha": 104.75, "beta": 93.39, "gamma": 108.31}, "sites": [["C", "2i", 0.0179, 0.4038, 0.0765], ["C", "2i", 0.1234, 0.8965, 0.2723], ["C", "2i", 0.1634, 0.5657, 0.9462], ["C", "2i", 0.1795, 0.4678, 0.0228], ["C", "2i", 0.1979, 0.9545, 0.1847], ["C", "2i", 0.1934, 0.2142, 0.3739], ["C", "2i", 0.1921, 0.3514, 0.4757], ["C", "2i", 0.236, 0.6052, 0.6032], ["C", "2i", 0.2724, 0.1529, 0.194], ["C", "2i", 0.2699, 0.2854, 0.29], ["C", "2i", 0.2934, 0.812, 0.663], ["C", "2i", 0.3173, 0.0467, 0.8212], ["C", "2i", 0.362, 0.9536, 0.6094], ["C", "2i", 0.3837, 0.1976, 0.7739], ["C", "2i", 0.4104, 0.1491, 0.6661], ["H", "2i", 0.0301, 0.3285, 0.1364], ["H", "2i", 0.0301, 0.1634, 0.5666], ["H", "2i", 0.0627, 0.7421, 0.2671], ["H", "2i", 0.1969, 0.8449, 0.1118], ["H", "2i", 0.2915, 0.6991, 0.846], ["H", "2i", 0.3204, 0.4441, 0.0405], ["H", "2i", 0.3338, 0.2044, 0.1279], ["H", "2i", 0.299, 0.0784, 0.906], ["H", "2i", 0.3239, 0.4417, 0.3013], ["H", "2i", 0.3727, 0.9068, 0.5244], ["H", "2i", 0.4107, 0.3477, 0.82], ["H", "2i", 0.4659, 0.2609, 0.6255], ["O", "2i", 0.3265, 0.6327, 0.8982], ["N", "2i", 0.1081, 0.3003, 0.5595], ["N", "2i", 0.1199, 0.0221, 0.3656], ["N", "2i", 0.1351, 0.4604, 0.642], ["N", "2i", 0.2743, 0.5449, 0.5011], ["N", "2i", 0.2745, 0.8581, 0.7682]], "relaxed_in": "r²SCAN+rVV10", "starting_structure": "a measured one from the Crystallography Open Database"}, "ground_state": {"method": "r²SCAN+rVV10", "program": "dft", "energy_above_hull_meV_per_atom": 218, "magnetic_order": "none"}, "notes_on_the_results": {"notes": ["By Löwdin's projections, N2's p orbital along the axis of Vzz holds 1.59 electrons, and the two across it 1.17 each on average; N3's p orbital along the axis of Vzz holds 1.54 electrons, and the two across it 1.11 each on average; N5's p orbital along the axis of Vzz holds 1.57 electrons, and the two across it 1.17 each on average. These counts move charge from anions to cations, so they compare only between sites with like neighbours, and to about 0.03 electron. In our tests such counts followed large changes of a gradient, but not always those of about 10%.", "Where the asymmetry is near 1, Vzz's sign and axis say little.", "The remaining notes are on the crystal's structure and ground state.", "Its volume ends 7% smaller than in the measured structure from which it began. The calculation leaves out thermal and zero-point expansion."]}, "run_times": {"this_property": ["r²SCAN+rVV10 single point with electric field gradients (66 atoms, 80 k-points): 38 s on 16 vCPUs (Intel Xeon).", "r²SCAN+rVV10 single point (66 atoms, 80 k-points): 51 s on 16 vCPUs (AMD EPYC).", "Together these used 24 vCPU-minutes."]}}